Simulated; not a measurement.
{"formula": "SbOF", "space_group": "P2_1/m", "property": "relaxed structure and formation energy", "method": {"name": "r²SCAN+rVV10", "program": "our DFT code", "known_error": "On crystals of molecules or chains in our tests, it missed measured formation enthalpies by 0.07 eV per atom and volumes by 3% on average; but in 131 F-rich crystals, r²SCAN+rVV10, mostly without a U, made every volume smaller than the measured one, by 6% on average. Its competing phases and elements may have used any of our builds. Put on one zero, their energies agreed within 0.13 meV per atom in nine of ten, but about one magnetic run in fifty ended in another state."}, "notes": ["The values with spin–orbit coupling rest on a further run, with no atom moved. All the others leave it out. In our tests on six compounds, our DFT code and VASP differed by 0.01 eV per atom on average in the coupling's effect on the formation energy.", "The hull is built from a list of measured and predicted phases of these elements, in the same method. Most of those were relaxed by a learned potential and then loosely by DFT, which in a few left the potential's cell as it was.", "The formation energy is relative to rhombohedral Sb, O₂ molecules and F₂ molecules.", "The gap in r²SCAN+rVV10 is typically 20 to 30% too narrow, by our tests."], "caution": "Some of these results are doubtful; see the notes after them.", "structure": {"cell": {"a": 4.959, "b": 4.087, "c": 5.608, "beta": 116.84}, "sites": [["Sb", "2e", 0.1501, 0.25, 0.2639], ["O", "2e", 0.9636, 0.25, 0.8643], ["F", "2e", 0.7661, 0.25, 0.2862]], "relaxed_in": "r²SCAN+rVV10", "before_relaxation": {"source": "a calculated one from the Alexandria database", "space_group": "P2_1/m", "cell": {"a": 4.981, "b": 4.15, "c": 5.769, "beta": 93.52}, "sites": [["Sb", "2e", 0.1372, 0.25, 0.2087], ["O", "2e", 0.9561, 0.25, 0.8832], ["F", "2e", 0.7994, 0.25, 0.3722]]}}, "values": {"formation_energy_eV_per_atom": -1.923, "energy_above_hull_meV_per_atom": 21, "cohesive_energy_eV_per_atom": 4.1, "band_gap_eV": 3.61, "gap_is_direct": false, "least_direct_gap_eV": 3.69, "density_g_per_cm3": 5.13, "volume_Å3_per_atom": 16.9, "magnetic_order": "none", "formation_energy_with_spin_orbit_eV_per_atom": -1.91, "band_gap_with_spin_orbit_eV": 3.59, "least_direct_gap_with_spin_orbit_eV": 3.67, "dimensions_of_bonding": 1, "is_polar": false, "nearest_neighbours_Å": {"Sb–F": 1.96, "Sb–O": 2.0}, "neighbours": {"Sb": "1 F at 1.96 Å and 3 O (1 at 2.00 and 2 at 2.16 Å) [SbFO₃, all to one side, with angles of 73, 85, 96 and 143°]", "O": "3 Sb (1 at 2.00 and 2 at 2.16 Å)", "F": "1 Sb at 1.96 Å"}, "shortest_distances_of_other_pairs_Å": {"Sb–Sb": 3.34}, "lowest_mixture_of_other_formulas": [{"formula": "Sb3O2F5", "space_group": "P2/c", "share_of_atoms": 0.667, "formation_energy_eV_per_atom": -2.178, "structure_is_from": "the Materials Project"}, {"formula": "Sb2O3", "space_group": "Pccn", "share_of_atoms": 0.333, "formation_energy_eV_per_atom": -1.449, "structure_is_from": "the Materials Project"}], "energy_above_that_mixture_meV_per_atom": 13}, "measured": ["Measured on SbOF (Pnma): volume 16.62 Å³/atom (diffraction)."], "notes_on_the_results": {"notes": ["DFT reaches this structure both by itself and after a learned potential has taken the relaxation's first steps. No distortion of lower symmetry was looked for, except any that an order of spins or orbitals brings, so the crystal may be unstable against one.", "The crystal's relaxation moved far from the starting structure.", "Through its 3 O and 1 F, Sb shares edges with 2 Sb, and corners with 2 Sb (Sb–O–Sb 143°).", "The strongest bonds, judged by their lengths, form chains, and the shortest contact between those is O–F at 2.93 Å.", "The crystal lies 21 meV per atom above another structure of this formula, a measured one (COD 1528321) in space group Pnma. That structure has a formation energy of −1.944 eV per atom and 16.1 Å³ per atom, and is listed with 12 atoms in its primitive cell. On its own mesh of k-points, that structure's gap is 3.6 eV in r²SCAN+rVV10.", "The Sb₂O₃ in the mixture lies 4 meV per atom below its usual form, which is in space group Fd-3m (COD 9007609).", "No moments survive from a start with parallel spins.", "The band gap is indirect, from the zone-boundary point k = (0.5, 0, −0.5) to a point near k = (0.5, 0.4, −0.5). The least direct gap lies at a point near k = (0.42, 0, −0.33). Here k is in the reciprocal axes of the conventional cell."]}, "run_times": {"relaxation_and_ground_state": ["The learned potential PET-MAD, first guess at the structure, which DFT may not use (6 atoms): 17 s on 4 vCPUs (AMD EPYC).", "Our DFT code, r²SCAN+rVV10 single point, 3 runs (6 atoms): from 9 s (100 k-points, spin-polarised) to 11 s (64 k-points) on 4 vCPUs (Intel Xeon), summing to 29 s.", "Our DFT code, r²SCAN+rVV10 relaxation, 3 runs (6 atoms): from 10 s (64 k-points, 5 steps) to 17 s (100 k-points, 11 steps) on 4 vCPUs (Intel Xeon), summing to 41 s.", "Our DFT code, r²SCAN+rVV10 relaxation (6 atoms, 360 k-points, 2 steps): 8 s on 16 vCPUs (Intel Xeon).", "Our DFT code, r²SCAN+rVV10 single point with band energies, 2 runs (6 atoms, 100 k-points): 5 s (bands at 39 k-points) and 10 s (bands at 176 k-points) on 4 vCPUs (Intel Xeon).", "Our DFT code, r²SCAN+rVV10+SOC single point with band energies (6 atoms, 64 k-points, bands at 16 k-points): 22 s on 4 vCPUs (Intel Xeon).", "Together these used 10 vCPU-minutes."]}}